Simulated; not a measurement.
{"formula": "VMoPt4", "space_group": "Pmmm", "property": "altermagnetism and spin splitting", "method": {"name": "r²SCAN", "program": "dft", "known_error": "Its classing of a given order agreed with a second analysis for all 137 antiferromagnets in our tests, so it is as sure as the calculated order and structure."}, "notes": ["The values leave out spin–orbit coupling."], "caution": "The crystal's structure or ground state is in some doubt; see the notes after the results.", "values": {"is_altermagnet": false, "largest_spin_moment_within_a_sphere_μB": 1.16}, "structure": {"cell": {"a": 2.747, "b": 3.898, "c": 8.318}, "sites": [["V", "1a", 0, 0, 0], ["Mo", "1h", 0.5, 0.5, 0.5], ["Pt", "2q", 0, 0, 0.3355], ["Pt", "2t", 0.5, 0.5, 0.1613]], "relaxed_in": "r²SCAN", "starting_structure": "a calculated one from the Open Quantum Materials Database"}, "ground_state": {"method": "r²SCAN", "program": "dft", "energy_above_hull_meV_per_atom": 0, "magnetic_order": "antiferromagnetic"}, "notes_on_the_results": {"notes": ["In the calculated order, spins are opposed in all of the V–V pairs at 2.75 Å and in all at 3.90 Å. The real crystal's pattern can be another.", "It isn't an altermagnet, since a translation takes one spin's atoms to the other's, which makes the two spins' bands the same at every k-point. None of the orders that were searched is one.", "The remaining notes are on the crystal's structure and ground state.", "Only some starts reach its moments, and DFT often gives such a metal moments that the real one lacks, so this one's may not be real."]}}